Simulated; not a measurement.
{"material": "Cd(0001) on ZrO₂(100) (polar orthorhombic hafnia structure)", "family": "metal films on oxides and halides", "design": {"metal": "Cd(0001)", "substrate": "o-ZrO2(100)"}, "interface": "Cd(0001) on ZrO₂(100) (polar orthorhombic hafnia structure)", "metal_structure": "hcp", "model": "A clean film on a clean face, at 0 K. It is strained to a common cell with at least six of its atoms to a layer, and never to a smaller one or a multiple of that, even where the two lattices match, so it usually meets the face at many different sites. The work of adhesion is the work to part them, or twice the metal's surface energy if that is less. The contact angle follows from it by the Young–Dupré equation.", "method": "r²SCAN+rVV10 with PAW at 450 eV, in the DFT code. The learned potential PET-MAD searched for the face's reconstruction and the film's placing, and DFT relaxed the lowest that it found, with the ceramic's lower half held and the film's outer layers rigid. There is no dipole correction. Each material's crystal and surface energy, and an insulator's band edges, were calculated once beforehand, and aren't among this design's timed runs.", "check_against_measurements": {"summary": "The work of adhesion was compared with published wetting, mostly read at second hand (Harding 1970, Ogino 1973, Li 1992, Gladkikh 2015, and others). Nearly all is of liquid drops, whose works were divided by 0.78, the median ratio of the liquids' measured tensions to the calculated surface energies. On 46 pairs, changes were 0.73 J/m² off, against 0.84 for predicting none, but changes of substrate alone were no better than predicting none, and Fe, Co and Ni on silica came out about 1 J/m² too low. So the least change is supported only for a change of metal. A single contact angle, fitted to all pairs, does better, at 0.60. Pairs that reacted in the laboratory were left out, though some are allowed here, such as Ti on MgO. The angle was not scored, and the height and the barrier are unchecked. Three pairs that were found later, on Y₂O₃ and BaTiO₃, were missed by 0.4 to 0.6 J/m², and leave those figures nearly as they are. Only 16 of the listed crystals were compared, so the rest are unchecked, as are films of Sb, Bi and compounds.", "properties": {"work of adhesion": {"bar": "missed, with an error in a change of 0.73 J/m² where at most 0.45 was allowed, and 73% of signs right where 80% were needed", "least_change_taken_as_resolved": "0.8 J/m²"}}, "failed": {"a work of adhesion's change between two substrates": "an error in a change of 0.68 J/m², against a bar of 0.45 and 0.60 for predicting no change"}}, "warnings": ["A barrier below about 1 eV may be no barrier at all, since r²SCAN's Fermi level stops near its own conduction edge, which lies up to 0.8 eV below HSE06's."], "work_of_adhesion_J_per_m2": 0.49, "work_to_part_J_per_m2": 0.49, "work_to_part_before_sides_relax_J_per_m2": 0.53, "work_to_part_by_PET_MAD_J_per_m2": 0.35, "given_back_as_sides_relax_J_per_m2": {"film": 0.03, "ceramic": 0.01}, "contact_angle_degrees": 86, "metal_surface_energy_J_per_m2": 0.46, "ceramic_surface_energy_mean_of_both_faces_J_per_m2": 1.82, "first_layer_above_highest_ceramic_atom_angstrom": 2.57, "first_layer_to_nearest_ceramic_atom": {"Cd–O": {"least_angstrom": 2.48, "mean_angstrom": 3.02, "film_atoms": 10, "film_atoms_near_the_least": 4, "near_means_within_angstrom": 0.35}, "Cd–Zr": {"least_angstrom": 3.6, "mean_angstrom": 3.87, "film_atoms": 10, "film_atoms_near_the_least": 6, "near_means_within_angstrom": 0.35}}, "in_the_top_angstrom_of_a_cell_of_the_bare_face": "2 O and 1 Zr", "area_angstrom2": 77.2, "film_principal_strains": [0.0229, -0.0113], "angle_as_laid_between_film_shortest_in_plane_bond_and_face_shortest_repeat_degrees": 0.0, "k_mesh": [5, 2, 1], "electron_barrier_with_HSE06_edges_eV": 0.95, "ceramic_HSE06_gap_on_its_mesh_eV": 5.52, "barrier_range_over_the_middle_atoms_eV": 0.21, "barrier_definition": "The bulk's HSE06 conduction edge, lined up on the electrostatic potential at the slab's middle atoms, less the slab's r²SCAN+rVV10 Fermi level. The range is the span of those atoms' line-ups. That span is between single sites of a thin, relaxed slab, and isn't the mean's error. In 173 test designs the innermost atoms alone moved the mean by at most about 0.25 eV.", "bulk_HSE06_and_r2SCAN_edges_seconds_on_16_CPUs": 137, "crystals": ["ZrO₂ is indexed in Pca21, with a = 5.271 Å, b = 5.061 Å, c = 5.084 Å, as DFT relaxed it. It started from the Materials Project's entry mp-556605, which PET-MAD relaxed first."], "structure_relaxed_by_PET_MAD": {"cell_angstrom": [[0.0, 5.084, 0.0], [-15.184, 0.0, 0.0], [0.0, 0.0, 32.351]], "elements": ["O", "O", "O", "O", "O", "O", "Zr", "Zr", "Zr", "Zr", "Zr", "Zr", "O", "O", "O", "O", "O", "O", "O", "O", "O", "O", "O", "O", "Zr", "Zr", "Zr", "Zr", "Zr", "Zr", "O", "O", "O", "O", "O", "O", "O", "O", "O", "O", "O", "O", "Zr", "Zr", "Zr", "Zr", "Zr", "Zr", "O", "O", "O", "O", "O", "O", "O", "O", "O", "O", "O", "O", "Zr", "Zr", "Zr", "Zr", "Zr", "Zr", "O", "O", "O", "O", "O", "O", "Cd", "Cd", "Cd", "Cd", "Cd", "Cd", "Cd", "Cd", "Cd", "Cd", "Cd", "Cd", "Cd", "Cd", "Cd", "Cd", "Cd", "Cd", "Cd", "Cd", "Cd", "Cd", "Cd", "Cd", "Cd", "Cd", "Cd", "Cd", "Cd", "Cd", "Cd", "Cd", "Cd", "Cd", "Cd", "Cd", "Cd", "Cd", "Cd", "Cd"], "positions_angstrom": [[-5.031, 1.287, 5.5], [-15.154, 1.287, 5.5], [-10.093, 1.287, 5.5], [-7.622, 4.002, 5.714], [-2.561, 4.002, 5.714], [-12.684, 4.002, 5.714], [-8.908, 2.564, 6.45], [-3.847, 2.564, 6.45], [-13.97, 2.564, 6.45], [-6.284, 0.098, 6.616], [-1.223, 0.098, 6.616], [-11.346, 0.098, 6.616], [-7.37, 1.661, 7.29], [-2.308, 1.661, 7.29], [-12.431, 1.661, 7.29], [-10.01, 3.856, 7.591], [-4.948, 3.856, 7.591], [-15.071, 3.856, 7.591], [-10.007, 1.322, 8.09], [-4.946, 1.322, 8.09], [-15.068, 1.322, 8.09], [-7.329, 4.3, 8.458], [-2.267, 4.3, 8.458], [-12.39, 4.3, 8.458], [-6.279, 2.582, 9.055], [-1.218, 2.582, 9.055], [-11.341, 2.582, 9.055], [-8.959, 0.035, 9.337], [-3.898, 0.035, 9.337], [-14.02, 0.035, 9.337], [-7.946, 1.831, 9.902], [-2.884, 1.831, 9.902], [-13.007, 1.831, 9.902], [-5.254, 3.814, 10.425], [-0.193, 3.814, 10.425], [-10.316, 3.814, 10.425], [-5.254, 1.271, 10.615], [-0.193, 1.271, 10.615], [-10.316, 1.271, 10.615], [-7.926, 4.327, 11.132], [-2.866, 4.33, 11.137], [-12.986, 4.328, 11.137], [-8.946, 2.563, 11.66], [-3.885, 2.562, 11.659], [-14.007, 2.561, 11.663], [-6.261, 0.012, 11.95], [-1.198, 0.013, 11.951], [-11.325, 0.015, 11.956], [-7.344, 1.712, 12.612], [-2.283, 1.714, 12.611], [-12.413, 1.706, 12.623], [-10.015, 3.825, 12.968], [-4.955, 3.827, 12.968], [-15.073, 3.828, 12.967], [-10.016, 1.274, 13.474], [-4.948, 1.28, 13.446], [-15.084, 1.278, 13.455], [-7.382, 4.176, 13.759], [-2.311, 4.183, 13.772], [-12.424, 4.185, 13.772], [-6.307, 2.591, 14.36], [-1.264, 2.58, 14.378], [-11.36, 2.596, 14.393], [-8.933, -0.035, 14.586], [-3.856, -0.0, 14.577], [-13.984, -0.014, 14.565], [-7.596, 1.405, 15.373], [-2.59, 1.433, 15.353], [-12.72, 1.434, 15.375], [-5.069, 3.795, 15.555], [-15.154, 3.771, 15.552], [-10.099, 3.756, 15.553], [-5.559, 3.895, 17.964], [-4.134, 6.437, 18.528], [-8.589, 3.925, 18.494], [-7.189, 6.445, 17.884], [-11.724, 3.935, 18.47], [-10.16, 6.482, 18.54], [-14.759, 3.909, 17.966], [-13.135, 6.47, 17.914], [-17.749, 3.912, 18.553], [-16.185, 6.45, 18.49], [-7.1, 4.872, 21.217], [-5.619, 7.418, 21.18], [-10.154, 4.854, 21.262], [-8.614, 7.396, 21.25], [-13.203, 4.872, 21.227], [-11.692, 7.399, 21.28], [-16.199, 4.86, 21.268], [-14.684, 7.418, 21.167], [-4.103, 4.859, 21.305], [-17.742, 7.398, 21.289], [-5.597, 3.989, 24.065], [-4.079, 6.531, 24.065], [-8.634, 3.989, 24.065], [-7.115, 6.531, 24.065], [-11.671, 3.989, 24.065], [-10.152, 6.531, 24.065], [-14.708, 3.989, 24.065], [-13.189, 6.531, 24.065], [-17.744, 3.989, 24.065], [-16.226, 6.531, 24.065], [-7.115, 4.836, 26.851], [-5.597, 7.378, 26.851], [-10.152, 4.836, 26.851], [-8.634, 7.378, 26.851], [-13.189, 4.836, 26.851], [-11.671, 7.378, 26.851], [-16.226, 4.836, 26.851], [-14.707, 7.378, 26.851], [-4.079, 4.836, 26.851], [-17.744, 7.378, 26.851]]}, "structure_relaxed_by_DFT": {"cell_angstrom": [[0.0, 5.084, 0.0], [-15.184, 0.0, 0.0], [0.0, 0.0, 32.351]], "elements": ["O", "O", "O", "O", "O", "O", "Zr", "Zr", "Zr", "Zr", "Zr", "Zr", "O", "O", "O", "O", "O", "O", "O", "O", "O", "O", "O", "O", "Zr", "Zr", "Zr", "Zr", "Zr", "Zr", "O", "O", "O", "O", "O", "O", "O", "O", "O", "O", "O", "O", "Zr", "Zr", "Zr", "Zr", "Zr", "Zr", "O", "O", "O", "O", "O", "O", "O", "O", "O", "O", "O", "O", "Zr", "Zr", "Zr", "Zr", "Zr", "Zr", "O", "O", "O", "O", "O", "O", "Cd", "Cd", "Cd", "Cd", "Cd", "Cd", "Cd", "Cd", "Cd", "Cd", "Cd", "Cd", "Cd", "Cd", "Cd", "Cd", "Cd", "Cd", "Cd", "Cd", "Cd", "Cd", "Cd", "Cd", "Cd", "Cd", "Cd", "Cd", "Cd", "Cd", "Cd", "Cd", "Cd", "Cd", "Cd", "Cd", "Cd", "Cd", "Cd", "Cd"], "positions_angstrom": [[-5.031, 1.287, 5.5], [-15.154, 1.287, 5.5], [-10.093, 1.287, 5.5], [-7.622, 4.002, 5.714], [-2.561, 4.002, 5.714], [-12.684, 4.002, 5.714], [-8.908, 2.564, 6.45], [-3.847, 2.564, 6.45], [-13.97, 2.564, 6.45], [-6.284, 0.098, 6.616], [-1.223, 0.098, 6.616], [-11.346, 0.098, 6.616], [-7.37, 1.661, 7.29], [-2.308, 1.661, 7.29], [-12.431, 1.661, 7.29], [-10.01, 3.856, 7.591], [-4.948, 3.856, 7.591], [-15.071, 3.856, 7.591], [-10.007, 1.322, 8.09], [-4.946, 1.322, 8.09], [-15.068, 1.322, 8.09], [-7.329, 4.3, 8.458], [-2.267, 4.3, 8.458], [-12.39, 4.3, 8.458], [-6.279, 2.582, 9.055], [-1.218, 2.582, 9.055], [-11.341, 2.582, 9.055], [-8.959, 0.035, 9.337], [-3.898, 0.035, 9.337], [-14.02, 0.035, 9.337], [-7.946, 1.831, 9.902], [-2.884, 1.831, 9.902], [-13.007, 1.831, 9.902], [-5.254, 3.814, 10.425], [-0.193, 3.814, 10.425], [-10.316, 3.814, 10.425], [-5.254, 1.271, 10.615], [-0.193, 1.271, 10.615], [-10.316, 1.271, 10.615], [-7.93, 4.342, 11.112], [-2.872, 4.347, 11.116], [-12.992, 4.345, 11.117], [-8.959, 2.575, 11.697], [-3.9, 2.573, 11.695], [-14.022, 2.572, 11.698], [-6.28, 0.029, 11.979], [-1.22, 0.034, 11.978], [-11.343, 0.034, 11.982], [-7.323, 1.755, 12.572], [-2.256, 1.77, 12.565], [-12.384, 1.761, 12.576], [-10.018, 3.851, 12.953], [-4.956, 3.85, 12.954], [-15.076, 3.858, 12.95], [-10.004, 1.294, 13.465], [-4.936, 1.295, 13.444], [-15.07, 1.3, 13.444], [-7.391, 4.21, 13.748], [-2.319, 4.23, 13.764], [-12.433, 4.227, 13.762], [-6.288, 2.631, 14.382], [-1.241, 2.629, 14.392], [-11.345, 2.638, 14.403], [-8.919, 0.008, 14.631], [-3.85, 0.034, 14.635], [-13.981, 0.022, 14.61], [-7.604, 1.461, 15.328], [-2.591, 1.498, 15.31], [-12.723, 1.499, 15.323], [-5.083, 3.815, 15.535], [-15.162, 3.783, 15.527], [-10.1, 3.776, 15.538], [-5.604, 3.942, 17.956], [-4.087, 6.488, 18.194], [-8.646, 3.934, 18.2], [-7.16, 6.472, 17.865], [-11.71, 3.944, 18.264], [-10.167, 6.48, 18.282], [-14.721, 3.958, 17.976], [-13.157, 6.5, 17.827], [-17.75, 3.955, 18.318], [-16.215, 6.509, 18.195], [-7.099, 4.822, 20.938], [-5.61, 7.361, 20.962], [-10.148, 4.798, 20.929], [-8.609, 7.347, 20.928], [-13.202, 4.805, 20.966], [-11.687, 7.335, 20.968], [-16.201, 4.795, 20.906], [-14.688, 7.337, 20.988], [-4.103, 4.807, 20.956], [-17.748, 7.334, 20.944], [-5.601, 3.959, 23.658], [-4.083, 6.501, 23.658], [-8.638, 3.959, 23.658], [-7.119, 6.501, 23.658], [-11.675, 3.959, 23.658], [-10.156, 6.501, 23.658], [-14.712, 3.959, 23.658], [-13.193, 6.501, 23.658], [-17.748, 3.959, 23.658], [-16.23, 6.501, 23.658], [-7.119, 4.806, 26.444], [-5.601, 7.348, 26.444], [-10.156, 4.806, 26.444], [-8.638, 7.348, 26.444], [-13.193, 4.806, 26.444], [-11.675, 7.348, 26.444], [-16.23, 4.806, 26.444], [-14.711, 7.348, 26.444], [-4.083, 4.806, 26.444], [-17.748, 7.348, 26.444]]}, "run_times": ["search of a film's placings with PET-MAD (112 atoms): 102 s on 16 vCPUs (AMD EPYC).", "r²SCAN+rVV10 relaxation of a slab, 5 runs (40 to 112 atoms): 52 to 434 s each on 16 vCPUs (AMD EPYC, Intel Xeon).", "r²SCAN+rVV10 levels of a slab (112 atoms): 80 s on 16 vCPUs (AMD EPYC)."]}